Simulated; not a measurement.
{"formula": "Ag2GeS3", "space_group": "Imm2", "property": "Seebeck coefficient against doping and temperature", "of": {"carriers": "holes"}, "method": {"name": "Boltzmann equation at a constant relaxation time, on r²SCAN's bands with spin–orbit coupling", "program": "The DFT code and BoltzTraP2 26.3.1", "known_error": "In our tests on 18 doped crystals with gaps under 1 eV in r²SCAN, it missed 76 measured coefficients by 24 μV/K in the median, and nine in ten by under 100."}, "notes": ["BoltzTraP2 interpolated the bands from 158 k-points that symmetry leaves distinct, and misses further points near the edges by about 1 meV.", "The undoped values hang on the gap, and the coefficient above all on the assumption that electrons and holes have the same relaxation time.", "Each mass is that of one parabolic band with as many holes and the same conductivity or Seebeck coefficient. Those are of the holes alone, and count the undoped crystal's own among them.", "The values without an axis are for grains of all orientations side by side.", "While one sign of carrier conducts, the coefficient depends on how the relaxation time changes with energy, and not on its length. The second set of values has scattering in proportion to the density of states, which in doped crystals missed measurements by more, nearly always falling short, and sometimes had the wrong sign.", "The highest power factor is sought among the dopings of 10¹⁷ to 10²¹ per cm³ that give the coefficient the carriers' own sign, and leave the Fermi level within 0.5 eV of the gap.", "Doping only moves the Fermi level in the static crystal's bands, which is crude at 10²¹ per cm³. Phonon drag and polarons are left out, and whether the crystal can be so doped or so heated isn't calculated.", "The remaining notes are on the crystal's structure and ground state.", "r²SCAN puts Cu's and Ag's filled d levels too high, so such a compound's gap is typically 0.6 to 1.1 eV too narrow, and can close."], "caution": "Some of these results are doubtful; see the notes after them.", "structure": {"cell": {"a": 3.761, "b": 11.754, "c": 6.039}, "sites": [["Ag", "4d", 0, 0.342, 0], ["Ge", "2a", 0, 0, 0.028], ["S", "2b", 0, 0.5, 0.2902], ["S", "4d", 0, 0.1575, 0.2161]], "relaxed_in": "r²SCAN", "starting_structure": "a calculated one from the Alexandria database"}, "values": {"net_doping_per_cm3": [1e+18, 1e+19, 1e+20, 1e+21], "seebeck_coefficient_microvolt_per_K": {"300 K": [71, 348, 175, 33], "600 K": [-98, 45, 232, 67], "900 K": [-108, -74, 177, 97]}, "seebeck_coefficient_with_scattering_by_density_of_states_microvolt_per_K": {"300 K": [-311, 50, 130, 10], "600 K": [-146, -181, -2, 28], "900 K": [-107, -117, -136, 32]}, "seebeck_coefficient_by_axis_microvolt_per_K": {"a": {"300 K": [135, 351, 176, 31], "600 K": [-76, 84, 233, 63], "900 K": [-113, -72, 184, 91]}, "b": {"300 K": [-106, 322, 163, 40], "600 K": [-150, -75, 212, 77], "900 K": [-110, -95, 124, 116]}, "c": {"300 K": [-10, 348, 181, 41], "600 K": [-123, 0, 238, 80], "900 K": [-92, -64, 176, 108]}}, "conductivity_over_relaxation_time_1e18_per_ohm_m_s": {"300 K": [0.066, 0.28, 2.8, 24], "600 K": [0.88, 0.74, 2.7, 21], "900 K": [2.4, 2.3, 2.9, 19]}, "conductivity_over_relaxation_time_by_axis_1e18_per_ohm_m_s": {"a": {"300 K": [0.13, 0.64, 6.4, 53], "600 K": [1.6, 1.5, 6.1, 47], "900 K": [4.9, 4.6, 6.4, 41]}, "b": {"300 K": [0.032, 0.086, 0.8, 6.1], "600 K": [0.48, 0.34, 0.75, 5.7], "900 K": [1.1, 0.99, 0.92, 5.2]}, "c": {"300 K": [0.034, 0.12, 1.2, 12], "600 K": [0.51, 0.4, 1.3, 11], "900 K": [1.3, 1.2, 1.4, 9.8]}}, "undoped_seebeck_coefficient_microvolt_per_K": {"300 K": -191, "600 K": -110, "900 K": -112}, "undoped_seebeck_coefficient_with_scattering_by_density_of_states_microvolt_per_K": {"300 K": -256, "600 K": -141, "900 K": -105}, "undoped_seebeck_coefficient_by_axis_microvolt_per_K": {"a": {"300 K": -158, "600 K": -91, "900 K": -117}, "b": {"300 K": -254, "600 K": -153, "900 K": -111}, "c": {"300 K": -227, "600 K": -132, "900 K": -94}}, "undoped_conductivity_over_relaxation_time_1e18_per_ohm_m_s": {"300 K": 0.094, "600 K": 0.91, "900 K": 2.5}, "undoped_conductivity_over_relaxation_time_by_axis_1e18_per_ohm_m_s": {"a": {"300 K": 0.17, "600 K": 1.7, "900 K": 5.0}, "b": {"300 K": 0.058, "600 K": 0.51, "900 K": 1.1}, "c": {"300 K": 0.055, "600 K": 0.54, "900 K": 1.3}}, "undoped_carriers_of_each_sign_per_cm3": {"300 K": 4.5e+17, "600 K": 5.7e+18, "900 K": 2.1e+19}, "fermi_level_below_the_valence_band_top_eV": {"300 K": [-0.1, -0.04, 0.03, 0.21], "600 K": [-0.16, -0.13, -0.01, 0.2], "900 K": [-0.2, -0.18, -0.07, 0.18]}, "conductivity_mass_in_electron_masses": {"300 K": [1.0, 1.0, 1.0, 1.2], "600 K": [1.1, 1.1, 1.1, 1.3], "900 K": [1.2, 1.2, 1.2, 1.5]}, "seebeck_mass_in_electron_masses": {"300 K": [1.7, 1.7, 1.7, 1.1], "600 K": [1.5, 1.5, 1.5, 1.2], "900 K": [1.4, 1.4, 1.4, 1.2]}, "highest_power_factor_over_relaxation_time_1e10_W_per_m_K2_s": {"300 K": 9.1, "600 K": 19, "900 K": 23}, "doping_at_that_power_factor_per_cm3": {"300 K": 2e+20, "600 K": 3e+20, "900 K": 4e+20}, "seebeck_coefficient_at_that_power_factor_microvolt_per_K": {"300 K": 132, "600 K": 162, "900 K": 156}, "gap_of_these_bands_eV": 0.15}, "ground_state": {"method": "r²SCAN", "program": "dft", "energy_above_hull_meV_per_atom": 28, "magnetic_order": "none"}, "notes_on_the_results": {"notes": ["The undoped crystal's own electrons and holes change the coefficient by 10 μV/K or more up to 10¹⁹ per cm³ at 300 K, up to 10²⁰ at 600 K and up to 10²⁰ at 900 K, and the second set's often at heavier doping and lower temperature too. Those values, of which some even have their sign reversed, hang on the gap, and on giving electrons and holes the same relaxation time. r²SCAN usually makes a gap too narrow. HSE06 gives these bands a gap of 0.80 eV.", "The bands have a gap of 0.15 eV, against a gap of 0.15 eV without spin–orbit coupling.", "Within 0.3 eV of their top, the valence bands have maxima at the zone-boundary point k = (0, 1, 0) (one valley). Here k is in the reciprocal axes of the conventional cell. Valleys with a barrier of under 15 meV between them count as one.", "The remaining notes are on the crystal's structure and ground state.", "The crystal lies 28 meV per atom above another structure of this formula, one from our own calculations in space group Cc.", "Another structure of this formula, one from the Materials Project in space group Cmc2_1, lies 22 meV per atom below the crystal."]}, "run_times": {"this_property": ["r²SCAN+SOC single point with band energies, 3 runs (6 atoms, 135 k-points): from 7 s (bands at 67 k-points) to 30 s (bands at 60 k-points) on 16 vCPUs, summing to 46 s.", "r²SCAN+SOC single point with band energies (6 atoms, 135 k-points, bands at 13 k-points): 14 s on 4 vCPUs (AMD EPYC).", "BoltzTraP2, band interpolation and Boltzmann transport (6 atoms, 10 bands, 158 irreducible k-points): 15 s on 4 vCPUs (Intel Xeon).", "BoltzTraP2, band interpolation and search for valleys (6 atoms, 10 bands, 158 irreducible k-points): 9 s on 4 vCPUs (Intel Xeon).", "Together these used 15 vCPU-minutes."]}}